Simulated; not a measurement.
{"formula": "C16H19FO", "space_group": "P2_1", "property": "refractive index and optical absorption", "method": {"name": "r²SCAN+rVV10 by independent particles, moved to HSE06's gap, without excitons, local fields, phonons or spin–orbit coupling", "program": "dft", "known_error": "In our tests on three crystals of molecules or rare-gas atoms the refractive index was 6 to 9% too high, partly because their relaxed cells are denser than the measured ones."}, "notes": ["Local fields, which are strong in a molecule or a molecular ion, would lower the index most along its bonds, and can halve the birefringence, though they hardly changed a carbonate's.", "The onsets rest on HSE06's gap, which is too narrow in such crystals, and leave out excitons, which lower a real edge and so take back much of that error, or reverse it. In our two tests, that gap lay 0.3 and 0.4 eV above the measured edge of absorption.", "Coordinates of k are in the reciprocal axes of the conventional cell.", "The remaining notes are on the crystal's structure and ground state.", "In a crystal of molecules, the gap in r²SCAN+rVV10 was typically 35 to 45% narrower than by G₀W₀ in our tests."], "structure": {"cell": {"a": 8.705, "b": 7.649, "c": 9.803, "beta": 111.4}, "sites": [["C", "2a", 0.0248, 0, 0.1503], ["C", "2a", 0.0287, 0.6357, 0.7835], ["C", "2a", 0.0576, 0.3096, 0.2365], ["C", "2a", 0.0565, 0.3402, 0.8764], ["C", "2a", 0.1126, 0.7701, 0.5054], ["C", "2a", 0.166, 0.6096, 0.7418], ["C", "2a", 0.1917, 0.3146, 0.8366], ["C", "2a", 0.2213, 0.7573, 0.6683], ["C", "2a", 0.247, 0.4474, 0.7679], ["C", "2a", 0.3551, 0.7294, 0.12], ["C", "2a", 0.4018, 0.4106, 0.7343], ["C", "2a", 0.4056, 0.2334, 0.6591], ["C", "2a", 0.4033, 0.7386, 0.6897], ["C", "2a", 0.4125, 0.6758, 0.2804], ["C", "2a", 0.4357, 0.5591, 0.6444], ["C", "2a", 0.4483, 0.8942, 0.1187], ["H", "2a", -0.0175, 0.7826, 0.4891], ["H", "2a", 0.0249, 0.9116, 0.8292], ["H", "2a", 0.0153, 0.235, 0.9289], ["H", "2a", 0.101, 0.3546, 0.35], ["H", "2a", 0.1314, 0.0209, 0.12], ["H", "2a", 0.1235, 0.6535, 0.4452], ["H", "2a", 0.1637, 0.3015, 0.2029], ["H", "2a", 0.1467, 0.8834, 0.4545], ["H", "2a", 0.2081, 0.8795, 0.7212], ["H", "2a", 0.223, 0.7463, 0.0625], ["H", "2a", 0.2559, 0.1906, 0.8614], ["H", "2a", 0.3316, 0.1369, 0.6899], ["H", "2a", 0.3418, 0.7457, 0.3351], ["H", "2a", 0.3551, 0.2441, 0.5398], ["H", "2a", 0.3631, 0.5357, 0.5286], ["H", "2a", 0.3966, 0.6339, 0.057], ["H", "2a", 0.3982, 0.5361, 0.2938], ["H", "2a", 0.4352, 0.8342, 0.6213], ["H", "2a", 0.4817, 0.7612, 0.8043], ["O", "2a", 0.4153, 0.998, 0.0188], ["F", "2a", 0.3975, 0.0503, 0.3446]], "relaxed_in": "r²SCAN+rVV10", "starting_structure": "a measured one from the Crystallography Open Database"}, "values": {"refractive_index_at_long_wavelengths": 1.68, "electronic_permittivity": 2.83, "refractive_index_at_589_nm": 1.71, "refractive_index_at_589_nm_by_polarisation": {"at 39° from c": 1.62, "along b": 1.75, "at 18° from a": 1.76}, "birefringence_at_long_wavelengths": 0.121, "birefringence_at_589_nm": 0.137, "abbe_number": 36, "onset_of_direct_absorption_at_1_per_μm_eV": 4.85, "onset_above_band_gap_eV": 0.05, "onset_of_direct_absorption_at_10_per_μm_eV": 5.65, "direct_absorption_at_589_nm_per_μm": 0, "efficiency_of_an_ideal_solar_cell_0.5_μm_thick_by_direct_absorption_percent": 0.0}, "ground_state": {"method": "r²SCAN+rVV10", "program": "dft", "energy_above_hull_meV_per_atom": 132, "magnetic_order": "none"}, "notes_on_the_results": {"notes": ["Every transition is moved up by 1.07 eV, which makes the least direct gap 4.85 eV, as in HSE06. The band gap in HSE06 is 4.80 eV, and without phonons nothing is absorbed between the two.", "The transition across r²SCAN+rVV10's least direct gap, at a point near k = (0.03, 0, 0.32), is weak: its Kane energy 2|p|²/m is 0.08 eV, as a mean over polarisations. The first transition at that point whose mean Kane energy is 1 eV or more lies 1.08 eV higher.", "Some polarisation reaches 1 per μm at 4.85 eV, and at 5.07 eV all of them do, a spread of 0.22 eV. The first polarisation lies along b and the last nearly perpendicular to the ab plane, 90° apart.", "Up to 12 eV, the mean ε₂, smoothed by 0.1 eV, has peaks of 4.3 at 6.0 eV and 0.63 at 7.7 eV.", "The remaining notes are on the crystal's structure and ground state.", "Its volume ends 6% smaller than in the measured structure from which it began. The calculation leaves out thermal and zero-point expansion."]}, "run_times": {"this_property": ["HSE06 single point with band energies (74 atoms, 12 k-points, bands at 8 k-points): 29 s on 16 vCPUs (AMD EPYC).", "r²SCAN+rVV10 single point with independent-particle optics (74 atoms, 30 k-points, 256 bands, k·p interpolation between the k-points): 76 s on 16 vCPUs (Intel Xeon).", "r²SCAN+rVV10 single point with independent-particle optics (74 atoms, 30 k-points, 1 k-point for the optics, 105 empty bands): 49 s on 16 vCPUs (Intel Xeon).", "Together these used 41 vCPU-minutes."]}}